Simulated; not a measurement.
{"formula": "RbSr2IO6", "space_group": "P2_1/c", "property": "relaxed structure and formation energy", "method": {"name": "r²SCAN", "program": "dft", "known_error": "On oxides and halides in our tests, it missed measured formation enthalpies by 0.07 eV per atom and volumes by 1% on average. Its competing phases and elements may have used any of our builds. Put on one zero, their energies agreed within 0.13 meV per atom in nine of ten, but about one magnetic run in fifty ended in another state."}, "notes": ["A learned potential took the relaxation's first steps, and DFT finished it. No distortion of lower symmetry was looked for, except any that an order of spins or orbitals brings, so the crystal may be unstable against one.", "The values with spin–orbit coupling rest on a further run, with no atom moved. All the others leave it out.", "The hull is built from a list of measured and predicted phases of these elements, in the same method. Most of those were relaxed by a learned potential and then loosely by DFT, which in a few left the potential's cell as it was.", "A label such as O1 counts that element's sites, in the structure's order.", "The formation energy is relative to bcc Rb, fcc Sr (ferromagnetic in r²SCAN, unlike the real metal; the moments lower that metal by about 8 meV per Sr atom), solid I₂ and O₂ molecules.", "The gap in r²SCAN is typically 20 to 30% too narrow, by our tests."], "values": {"formation_energy_eV_per_atom": -1.901, "energy_above_hull_meV_per_atom": 0, "cohesive_energy_eV_per_atom": 4.17, "band_gap_eV": 3.46, "gap_is_direct": false, "least_direct_gap_eV": 3.53, "density_g_per_cm3": 4.94, "volume_Å3_per_atom": 16.25, "magnetic_order": "none", "formation_energy_with_spin_orbit_eV_per_atom": -1.892, "band_gap_with_spin_orbit_eV": 3.46, "least_direct_gap_with_spin_orbit_eV": 3.54, "dimensions_of_bonding": 3, "is_polar": false, "nearest_neighbours_Å": {"I–O": 1.88, "Sr–O": 2.48, "Rb–O": 2.61}, "neighbours": {"Rb": "6 O (2 at 2.61, 2 at 2.94 and 2 at 2.99 Å, the nearest two 180° apart) [4 more O at 3.63 to 3.67 Å]", "Sr": "6 O at 2.48 to 2.66 Å [1 more O at 3.31 Å]", "I": "6 O (2 at 1.88, 2 at 1.89 and 2 at 1.90 Å) [IO₆ octahedron]", "O1": "1 I at 1.88 Å, 2 Sr at 2.53 and 2.66 Å and 1 Rb at 2.61 Å", "O2": "1 I at 1.90 Å, 2 Sr at 2.49 and 2.62 Å and 1 Rb at 2.99 Å", "O3": "1 I at 1.89 Å, 2 Sr at 2.48 and 2.51 Å and 1 Rb at 2.94 Å"}, "shortest_distances_of_other_pairs_Å": {"Rb–Sr": 3.6, "Sr–Sr": 3.96}, "lowest_mixture_of_other_formulas": [{"formula": "Sr5I2O12", "space_group": "Pnma", "share_of_atoms": 0.76, "formation_energy_eV_per_atom": -2.079, "structure_is_by_analogy": true}, {"formula": "Rb5IO6", "space_group": "C2/m", "share_of_atoms": 0.24, "formation_energy_eV_per_atom": -1.295, "structure_is_by_analogy": true}], "energy_above_that_mixture_meV_per_atom": -10}, "structure": {"cell": {"a": 5.897, "b": 6.406, "c": 10.314, "beta": 123.47}, "sites": [["Rb", "2a", 0, 0, 0], ["Sr", "4e", 0.218, 0.0302, 0.729], ["I", "2d", 0.5, 0, 0.5], ["O", "4e", 0.211, 0.1529, 0.4805], ["O", "4e", 0.2487, 0.7164, 0.8812], ["O", "4e", 0.4385, 0.1223, 0.3163]], "relaxed_in": "r²SCAN", "before_relaxation": {"source": "a guess, made by putting other elements into another crystal's structure, and relaxing or resizing it with learned potentials", "space_group": "P2_1/c", "cell": {"a": 5.911, "b": 6.435, "c": 10.341, "beta": 123.52}, "sites": [["Rb", "2a", 0, 0, 0], ["Sr", "4e", 0.2176, 0.0236, 0.7272], ["I", "2d", 0.5, 0, 0.5], ["O", "4e", 0.2139, 0.1548, 0.4848], ["O", "4e", 0.2386, 0.7056, 0.8688], ["O", "4e", 0.4505, 0.1381, 0.3229]]}}, "notes_on_the_results": {"notes": ["Through its 6 O, Sr shares edges with 1 Sr and 2 I, and corners with 4 Sr (Sr–O–Sr 114 to 127°) and 2 I. Through its 6 O, I shares edges with 4 Sr, and corners with 4 Sr. That count leaves out Rb.", "Another structure of this formula, one from Alexandria in space group R-3, lies 32 meV per atom above the crystal.", "No moments survive from a start with parallel spins.", "The band gap is indirect, from the zone-boundary point k = (0, 0.5, 0.5) to Γ. The least direct gap lies at Γ. Here k is in the reciprocal axes of the conventional cell."]}, "run_times": {"relaxation_and_ground_state": ["The learned potential PET-MAD, first guess at the structure, which DFT may not use (20 atoms): 9 s on 4 vCPUs (Intel Xeon).", "r²SCAN single point, 2 runs (20 atoms): 17 s (24 k-points) and 26 s (36 k-points, spin-polarised) on 4 vCPUs (Intel Xeon).", "r²SCAN single point (20 atoms, 120 k-points): 10 s on 16 vCPUs (Intel Xeon).", "r²SCAN relaxation (20 atoms, 36 k-points, 6 steps): 15 s on 16 vCPUs (Intel Xeon).", "r²SCAN single point with band energies, 2 runs (20 atoms, 36 k-points): 8 s (bands at 37 k-points) and 16 s (bands at 92 k-points) on 16 vCPUs.", "r²SCAN single point with band energies (20 atoms, 36 k-points, bands at 11 k-points): 26 s on 4 vCPUs (Intel Xeon).", "r²SCAN+SOC single point with band energies (20 atoms, 24 k-points, bands at 13 k-points): 23 s on 16 vCPUs (Intel Xeon).", "Together these used 24 vCPU-minutes."]}}